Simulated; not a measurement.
{"formula": "AcSc(BO3)2", "space_group": "R-3", "property": "band gap under pressure", "method": {"name": "r²SCAN, from cells of slightly less and more volume with the shape and atoms relaxed, at 0 K", "program": "dft", "known_error": "In our tests of r²SCAN on nine mostly stiff crystals without moments, the gap's dE/d ln V was on average 1.0 eV from the measured one and its dE/dP 7 meV per GPa, though a soft crystal's error per GPa can be many times that."}, "notes": ["The slopes leave out spin–orbit coupling, which can change them.", "The remaining notes are on the crystal's structure and ground state.", "The gap in r²SCAN is typically 20 to 30% too narrow, by our tests."], "values": {"gap_slope_with_pressure_meV_per_GPa": 32.7, "gap_slope_with_log_volume_eV": -4.11, "least_direct_gap_slope_with_log_volume_eV": -4.51, "hydrostatic_bulk_modulus_GPa": 126}, "structure": {"cell": {"a": 5.047, "c": 16.703}, "sites": [["Sc", "3a", 0, 0, 0], ["Ac", "3b", 0, 0, 0.5], ["B", "6c", 0, 0, 0.2598], ["O", "18f", 0.036, 0.4295, 0.4093]], "relaxed_in": "r²SCAN", "starting_structure": "a calculated one from the Alexandria database"}, "ground_state": {"method": "r²SCAN", "program": "dft", "energy_above_hull_meV_per_atom": 9, "band_gap_eV": 5.46, "band_gap_with_spin_orbit_eV": 5.44, "magnetic_order": "none"}, "notes_on_the_results": {"notes": ["With 2% less and more volume (steps of 0.02 in ln V), and the shape and atoms relaxed, the pressure changes by +2.60 and −2.44 GPa, which is a bulk modulus of 126 GPa. Each 1% of volume changes a by 0.15% and c by 0.69%.", "The r²SCAN gap changes by +80 meV when squeezed and by −84 meV when stretched, so dE/d ln V is −4.11 eV and dE/dP is 32.7 meV per GPa.", "The least direct gap changes by +87 meV when squeezed and by −94 meV when stretched, so its dE/d ln V is −4.51 eV and its dE/dP is 35.9 meV per GPa."]}, "run_times": {"this_property": ["r²SCAN relaxation in a fixed cell, 5 runs (10 atoms, 320 k-points): from 6 s (1 step) to 28 s (4 steps) on 16 vCPUs (Intel Xeon), summing to 94 s.", "r²SCAN single point with band energies, 3 runs (10 atoms, 81 k-points, bands at 50 k-points): 13 s each on 4 vCPUs (Intel Xeon), summing to 39 s.", "Together these used 28 vCPU-minutes."]}}